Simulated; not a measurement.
{"film": "amorphous In–Zn oxide (In:Zn = 1:5)", "defect": "one H in an oxygen vacancy", "series": "Single H atoms in oxygen vacancies in amorphous In–Zn oxide (In:Zn = 1:5), from site to site", "method": "Plane-wave PAW DFT in our DFT code, at the one k-point (¼, ¼, ¼) and at the film's own fixed lattice. r²SCAN found the structures, with the middle of a smooth cutoff at 330 eV in the searches and then at 540 eV. HSE06, DD-PBE0 and HISS are single points at those structures, at 510 eV. DD-PBE0 has 1/ε∞ = 0.253 of exact exchange, by the film's calculated ε∞, and HISS is a double range-separated hybrid. An even number of electrons was relaxed without spin, and then tested for a lower magnetic state in r²SCAN, but in the hybrids only at saddles with a narrow gap. \"HSE06, relaxed\" is no single point, but has each structure converged again in HSE06. At each charge DFT relaxed starting structures about the site, and for a full shell that stayed there a learned potential proposed more. The lowest form at the site was taken, which needn't be the lowest in the cell. Where hops were searched, it then settled, step by step, into any lower minimum that it reaches with its electrons kept, either over less than 0.2 eV or, if that minimum is no hop away, by a way no higher than its lowest hop. Values are for the settled form unless they say otherwise. Only forms with the H on metal were searched, and a hydroxyl beside trapped electrons may lie lower. Further electrons count as the defect's if a metal within 4.2 Å of the H has a good share of them, so their trap may be a new bond beside it. Some starts at −1 moved metals or an O by 1 to 3 Å to make room for one, and how fast such a form arises is unknown. The learned potential followed up only the first round of those starts, and only where that gave a new or lower form. A formation energy has the Fermi level at the conduction edge, counts O from ½O₂ and H from ½H₂ at rest, and has Kumagai and Oba's correction for a charge's images. A level (q/q′) is the Fermi level at which those charges tie. Levels are counted from the same method's conduction edge in the perfect cell, with its atoms at rest, so a negative one is in the gap and a positive one in the band. That edge is at Γ, from a 2×2×2 mesh. Electrons that spread over more than a quarter of the atoms are the band's, and give no value. Atoms' shares and charges, lengths and harmonic wavenumbers are r²SCAN's. A free energy adds the ideal gas and three modes for each atom that comes or goes, and no other change in the film's vibrations or edges. To see whether the glass itself had relaxed, each full shell's form was undone, with any missing O put back in the best of up to 25 holes. A form one hop away wasn't, and may include such a gain. It's the end of one of the lowest few hops, and others may end lower. In, Ga and Zn count as bonded to O within 2.65, 2.35 and 2.5 Å, and to H within 2.45, 2.2 and 2.25. A bond to O is broken or made if it passes that by 0.15 Å on both sides. Coordinates are in Å from the O, the vacant site, the H or the middle of two H.", "film's_making": "The film is modelled by 6 cubic, periodic and stoichiometric cells of 150 atoms, with no surface and no hydrogen of their own. A learned potential cooled each from a melt, at 30 K/ps from 1,900 to 700 K, at no pressure. Most compositions were cooled more slowly, but those like this one then tend to crystallise. 2 more of this film's cells were dropped for beginning to crystallise. r²SCAN relaxed the cells to zero pressure, though a cube keeps a shear stress of about 1 GPa, and aged them: it put a vacancy (neutral, and +2) or a proton at each O, or a hydride beside each metal atom, relaxed, undid that and relaxed again, and kept any form that was over 0.04 eV lower with no O–O or metal–metal bond. A wider search can still find lower ones. A sputtered or ALD film isn't made so, and its structure may differ.", "known_errors": "At 34 sites r²SCAN's search was repeated with twice the effort and another seed. Of their 60 forms, 49 kept their energy within 0.05 eV. Seven came out lower, by up to 0.4 eV (about 30% of r²SCAN's gap), and four higher, by up to 0.75. Forms in five compositions were relaxed again in cells eight times as large, in r²SCAN at the lower cutoff and with no new search. Some bare vacancies then gave their electrons to the band, and fell by 0.4 to 1.5 eV (30% of r²SCAN's gap or more), so the small cell can hold forms that a film wouldn't. They were all three neutral ones whose filled level lay within 0.3 eV of the conduction edge, three of 13 from there to 0.7, and seven of nine at +1 within 0.6, but none of 13 deeper forms. With electrons kept at the defect, 39 levels moved by 0.05 eV (root mean square; 4% of that gap), and 81 formation energies by 0.06, but 20 others, in which more than five atoms move over 0.5 Å, by 0.18 (15%). At the same structures, 16 r²SCAN levels differed in VASP by 0.04 eV, and 40 formation energies by 0.07 (root mean squares; 3 and 5% of the gap). From each method's conduction edge, 29 levels lay on average 0.57 eV higher in r²SCAN than in the RPA with G₀W₀'s edge, and 0.40 higher in HSE06 (19 and 14% of G₀W₀'s gap). DD-PBE0's and HISS's differed from the RPA's by 2 and 5% of it (root mean squares), though their gaps are 17% wider. Those tests were made before starts that rearrange the film were added at −1. With about twice the starts, that form's energy then stayed within 0.05 eV at 11 of 16 sites, fell at two, by up to 0.7 eV (about half of r²SCAN's gap), and rose at three, by up to 0.5. In cells eight times as large, 20 forms with two electrons trapped beside one H were relaxed again too. Five of the nine whose filled level lay over r²SCAN's conduction edge or within 0.3 eV of it gave them to the band, but none of 11 deeper ones. With their electrons kept, their levels moved by 0.05 eV (root mean square; 3% of r²SCAN's gap). ", "lab_check": "We found no measured thermodynamic level or formation energy of this defect in an amorphous film, so those and their trends with composition are unchecked. In crystalline ZnO, r²SCAN makes H on an O site a shallow donor, as is observed. Five of hydrogen's harmonic wavenumbers in crystalline ZnO and In₂O₃ were 5.3% from measured ones in r²SCAN (root mean square, with the stretches' anharmonicity taken out), which just misses our bar of 5%. This defect's two were 8% low and 5% high. HSE06's gap of amorphous InGaZnO₄ is 21% under measured ones, and DD-PBE0's and HISS's are 8 to 9% over.", "cell": {"atoms": "In12 Zn60 O78", "side_Å": 12.29, "film's_density_g/cm³": 5.92}, "site": "cell 4, site 79 (InZn3), an O that was chosen at random, apart from its cell's others", "that_O_in_the_perfect_film": {"its_metals_(and_how_many_O_each_has)": "Zn at 2.01 Å (4 O), Zn at 2.07 Å (4 O), Zn at 2.10 Å (5 O), In at 2.13 Å (5 O)", "Bader_charge_e": -1.28, "electron's_potential_energy_over_the_mean_at_O_eV": 0.05, "atoms_within_3.5_Å_xyz": "O 0.00 0.00 0.00; Zn -0.87 -1.14 1.41; Zn -1.60 -0.60 -1.17; Zn 1.73 -1.03 -0.59; In 0.92 1.74 0.82; O 1.82 -1.37 1.56; O 1.78 0.13 -2.23; O -2.69 -1.15 0.35; O -0.92 2.67 1.39; Zn -2.22 2.22 -0.10; O -2.44 1.00 -1.82; O -0.64 -3.01 0.99; O -0.94 -2.03 -2.35; O -1.61 0.02 2.83; O 1.23 2.96 -0.97; Zn 0.34 -0.81 -3.29; O 1.11 1.37 2.96; Zn -0.49 -3.33 -0.92; O 1.54 -3.02 -0.83"}, "cell's_gap_eV": {"r²SCAN": 0.86, "HSE06": 1.97, "DD-PBE0": 2.69, "HISS": 2.86, "HSE06, relaxed": 2.02}, "calculated_static_permittivity_in_the_correction": 12.1, "charges": [{"charge": "+1", "starting_structures": "28", "hydrogen_is": "H on metal", "hydrogen": [{"nearest_O_Å": 2.613, "its_metals": "Zn at 1.66 Å (3 O), In at 1.89 Å (4 O)", "Bader_charge_e": -0.44}], "from_the_chosen_site_Å": 2.58, "film's_change": {"furthest_move": "O by 1.41 Å", "move_over_0.5_Å": "2 O, 4 Zn and 1 In", "bonds_broken": "2 Zn–O", "bonds_made": "2 Zn–O"}, "atoms_within_3.5_Å_xyz": "H 0.00 0.00 0.00; Zn 1.58 -0.07 -0.51; In -1.00 1.40 0.77; Zn -0.44 -2.11 -1.00; O -0.65 -2.28 1.09; O 1.56 -2.00 -0.81; O -0.79 -0.90 -2.46; O -0.97 2.27 -1.19; O 0.72 2.54 1.12; O -1.11 0.51 2.70; O 3.04 0.04 0.81; In -0.29 1.31 -2.90; O 2.39 1.24 -1.76; Zn 1.28 -2.77 1.00; Zn -0.63 -1.45 2.83; Zn 2.41 1.62 1.72", "H's_wavenumbers_cm⁻¹": [1584, 956, 576], "formation_energy_eV": {"r²SCAN": 2.73, "HSE06": 2.77, "DD-PBE0": 3.08, "HISS": 3.26, "HSE06, relaxed": 2.79}, "of_which_the_images'_correction_in_r²SCAN_eV": 0.14, "to_add_for_a_free_energy_eV": {"note": "Those two gases can't be in equilibrium together. In H₂, water sets a far lower potential for O, which wasn't calculated."}}, {"charge": "0", "starting_structures": "10, of which 4 gave electrons to the conduction band", "hydrogen_is": "H on metal", "hydrogen": [{"nearest_O_Å": 2.7, "its_metals": "Zn at 1.76 Å (3 O), Zn at 1.80 Å (3 O)", "Bader_charge_e": -0.48}], "trapped_electrons": {"of_the_highest_filled_level": "In with 4 O has 19% (and gains 0.36 e), Zn with 3 O has 15% (and gains 0.21 e)", "closest_of_those_metals": "In–Zn at 3.11 Å, against 3.35 in the perfect film"}, "from_the_chosen_site_Å": 0.42, "film's_change": {"furthest_move": "O by 1.29 Å", "move_over_0.5_Å": "3 O, 2 Zn and 1 In", "bonds_broken": "2 Zn–O", "bonds_made": "1 Zn–O"}, "trapped_electrons'_Kohn–Sham_level_eV": {"r²SCAN": -0.04, "HSE06": -0.59, "DD-PBE0": -1.27, "HISS": -1.12, "HSE06, relaxed": -0.56}, "formation_energy_eV": {"r²SCAN": 3.72, "HSE06": 3.57, "DD-PBE0": 3.58, "HISS": 3.87, "HSE06, relaxed": 3.57}}, {"charge": "−1", "starting_structures": "106, of which 80 gave electrons to the conduction band, 4 trapped their charge elsewhere in the film and 3 went to another place or bonding", "hydrogen_is": "H on metal", "hydrogen": [{"nearest_O_Å": 2.697, "its_metals": "Zn at 1.75 Å (3 O), Zn at 1.78 Å (3 O)", "Bader_charge_e": -0.48}], "trapped_electrons": {"of_the_highest_filled_level": "In with 4 O has 19% (and gains 0.62 e), Zn with 3 O has 16% (and gains 0.40 e)", "closest_of_those_metals": "In–Zn at 2.71 Å, against 3.35 in the perfect film"}, "from_the_chosen_site_Å": 0.46, "film's_change": {"furthest_move": "O by 1.41 Å", "move_over_0.5_Å": "3 O, 2 Zn and 1 In", "bonds_broken": "2 Zn–O", "bonds_made": "1 Zn–O"}, "atoms_within_3.5_Å_xyz": "H 0.00 0.00 0.00; Zn -0.57 -0.81 1.45; Zn -1.41 -0.40 -1.01; Zn 2.12 -0.68 -0.41; O -2.50 -0.87 0.52; O 2.01 -1.02 1.66; O 1.90 0.41 -2.02; O -0.39 -2.69 1.08; O -0.73 -1.76 -2.26; O -2.13 1.26 -1.64; Zn -1.80 2.53 0.12; Zn -0.20 -3.02 -0.82; O -1.20 0.37 2.89; In 1.88 2.33 1.10; Zn 0.56 -0.54 -3.16; O 1.82 -2.66 -0.71; O -0.34 3.01 1.47", "H's_wavenumbers_cm⁻¹": [1183, 1118, 560], "trapped_electrons'_Kohn–Sham_level_eV": {"r²SCAN": 0.1, "HSE06": -0.45, "DD-PBE0": -1.11, "HISS": -0.89, "HSE06, relaxed": -0.5}, "formation_energy_eV": {"r²SCAN": 4.04, "HSE06": 3.65, "DD-PBE0": 3.35, "HISS": 3.66, "HSE06, relaxed": 3.63}, "of_which_the_images'_correction_in_r²SCAN_eV": 0.06, "to_add_for_a_free_energy_eV": {"note": "Those two gases can't be in equilibrium together. In H₂, water sets a far lower potential for O, which wasn't calculated."}}], "level_(+1/−1)_from_the_conduction_edge_eV": {"r²SCAN": 0.66, "HSE06": 0.44, "DD-PBE0": 0.14, "HISS": 0.2, "HSE06, relaxed": 0.42}, "stable_charge_at_the_conduction_edge,_before_any_hop": {"r²SCAN": "+1", "HSE06": "+1", "DD-PBE0": "+1", "HISS": "+1", "HSE06, relaxed": "+1"}, "those_methods_agree_on_it": true, "formation_energy_of_this_site's_vacancy_with_no_H,_before_any_settling_elsewhere,_by_charge_eV": {"+2": {"r²SCAN": 2.69, "HSE06": 2.95, "DD-PBE0": 3.59, "HISS": 3.9, "HSE06, relaxed": 2.99}, "0": {"r²SCAN": 3.69, "HSE06": 3.56, "DD-PBE0": 3.61, "HISS": 4.05, "HSE06, relaxed": 3.53}}, "energy_of_filling_it_from_H₂,_for_each_H,_with_electrons_at_the_conduction_edge_eV": {"from charge 0 to +1": {"r²SCAN": -0.96, "HSE06": -0.79, "DD-PBE0": -0.53, "HISS": -0.79, "HSE06, relaxed": -0.75}, "from charge +2 to +1": {"r²SCAN": 0.04, "HSE06": -0.18, "DD-PBE0": -0.51, "HISS": -0.64, "HSE06, relaxed": -0.2}}, "notes": ["At charge +1, the film doesn't go back once the defect is undone, but in r²SCAN stays 0.44 eV over where it began.", "At charge 0, in r²SCAN, HSE06 and relaxed HSE06, the highest filled level lies over the conduction edge or within 0.6 eV of it, so in a larger cell the band may take its electrons.", "At charge −1, in r²SCAN, the highest filled level lies over the conduction edge or within 0.3 eV of it, so in a larger cell the band may take its electrons.", "At charge −1, the film doesn't go back once the defect is undone, but in r²SCAN stays 0.44 eV over where it began."], "note_on_the_runs": "A run of rough relaxations has up to four, with the time of all and the steps of the longest.", "run_times": ["rough r²SCAN relaxations of a search, in our DFT code, 77 runs (150 atoms): 63 to 1,876 s each on 4 vCPUs (AMD EPYC, AMD EPYC 9755, Intel Xeon).", "relaxations with a learned potential, and not DFT (150 atoms): 4 s on one shared H100.", "r²SCAN relaxation and single point, in our DFT code, 6 runs (150 atoms): 127 to 506 s each on 8 vCPUs (AMD EPYC, AMD EPYC 9755, Intel Xeon).", "single points in HSE06, DD-PBE0, HISS, with the search for lower states, in our DFT code, 4 runs (150 atoms): 40 to 147 s each on one H100.", "HSE06 relaxation and single point, in our DFT code, 4 runs (150 atoms): 21 to 78 s each on one H100.", "r²SCAN force constants by finite differences, in our DFT code, 3 runs (150 atoms): 129 to 231 s each on 8 vCPUs (AMD EPYC, AMD EPYC 9755, Intel Xeon).", "the molecule O₂ in each method, in our DFT code (2 atoms): 44 s on one H200.", "the molecule H₂ in each method, in our DFT code (2 atoms): 64 s on one H200.", "rough r²SCAN relaxations of a search, in our DFT code (150 atoms): 9 s on one H200.", "r²SCAN relaxation and single point, in our DFT code (150 atoms): 10 s on one H200.", "single points in HSE06, DD-PBE0, HISS, with the search for lower states, in our DFT code (150 atoms): 34 s on one H200.", "HSE06 relaxation and single point, in our DFT code (150 atoms): 20 s on one H200.", "single points in r²SCAN, HSE06, DD-PBE0, HISS, with the search for lower states, in our DFT code (150 atoms): 89 s on one H200.", "single points in HSE06, with the search for lower states, in our DFT code (150 atoms): 38 s on one H200."]}